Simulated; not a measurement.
{"subject": "Segregation of Cu in place of Si to the (114)[1-10] symmetric tilt boundary of WSi2 (C11b)", "series": ["Guests in place of Si at the (114)[1-10] symmetric tilt boundary of WSi2 (C11b), in which the guest changes", "Cu in place of Si at the grain boundaries of WSi2 (C11b), in which the boundary changes"], "method": "Plane-wave PAW r²SCAN in our DFT code, at a cutoff of 450 eV, with no spin–orbit coupling, zero-point energy or entropy. The periodic cell has 144 sites and one guest for every 0.82 nm² of the boundary, 9.1 Å from its images. Its size is fixed, and its second boundary, whose atoms are held, is 12.0 Å away. The learned potential PET-MAD proposed forms at the boundary from 63 starts. r²SCAN relaxed 6 of those forms, mostly the likeliest to be lowest. The perfect crystal, in a cell of 81 sites, was searched likewise. Throughout, the perfect crystal included, the guest replaces one Si atom. It may prefer another sort of site, which isn't compared here. A guest beside a vacancy wasn't tried, and a large one may lie lower there. Relaxations ran to 0.015 eV/Å, looser than the program's default, on 4 k-points with a Gaussian smearing of 0.25 eV. Each energy is a single point on 29 k-points, at a smearing of 0.15 eV, with a search for lower electronic states, extrapolated to no smearing. In those the program solves a few k-points and interpolates to the rest, which isn't its default, and the search's trials take a coarser mesh. The other cells' meshes are about as dense. The other methods are such single points on r²SCAN's lowest structures, scaled to their own volume of WSi2: PBEsol (360 eV, lengths × 0.9988) and RPBE (360 eV, lengths × 1.011). Neighbours are an element's atoms up to 1.25 times as far as its nearest. A segregation energy is a form's energy less that of the guest's lowest form in the perfect crystal, so a negative one means that the boundary binds it. The perfect crystal's lowest form was also relaxed in r²SCAN in a cell of 432 sites. That changes its lowest energy by -0.34 eV in r²SCAN, -0.28 eV in PBEsol and -0.27 eV in RPBE, and the segregation energies count from there. Whether the guest would dissolve or precipitate isn't tested.", "known_errors": "In our tests on 6 cases in conducting compounds, twice the area moved the lowest segregation energy by 0.03 eV on average (3% of the mean size, and at most 0.05 eV), and the change in the work of separation by 0.02 eV on average (2% of the mean size, and at most 0.03 eV). Harder searches on other potentials found a form over 0.05 eV lower, in the bulk or at the boundary, in 1 of 20 random cases, and on the faces in 1 of 20. The wider cells were of NiAl, RuAl and TiN, the searches were in those, ZrN and TaN, and neither had a silicide or an antisite. In MoSi2 and WSi2 a defect's energy can converge slowly with the cell's size. So a weak binding's sign may differ at a lower coverage. ", "lab_check": "Too few measurements could be compared to pass or fail our segregation energies in conducting compounds. Against the only one, a loosely measured free energy in NiAl, r²SCAN bound the guest too strongly, by 438% of the measured size.", "clean_boundary": {"method": "r²SCAN", "crystal": "C11b", "disorientation_deg": 81.48, "energy_J_m2": 2.038, "excess_volume_A": 0.17, "work_of_separation_J_m2": 3.56, "roomiest_hole_radius_A": 2.04, "roomiest_hole_radius_in_the_bulk_A": 1.74, "repeat_in_coincidence_cells": 1, "found_by": "A search of 1,028 trials on interatomic potentials, ranked by the learned PET-MAD, varied the grains' slide, the boundary's number of atoms and its repeat, at the crystal's composition. r²SCAN relaxed the lowest candidates, and this is the lowest of those that ended soundly, or the simplest that ties with it. Another form lies within 3% of its energy."}, "in_the_perfect_crystal": [{"form": "in place of Si", "r²SCAN": {"site_without_the_guest": {"neighbours": "9 Si at a mean 2.88 Å and 5 W at a mean 2.61 Å", "Voronoi_volume_A3": 13.4}, "guest_to_neighbours_A": {"Si": [2.51, 2.52, 2.52, 2.52, 2.52], "W": [2.65, 2.7, 2.7, 2.7, 2.7]}, "guest_Voronoi_volume_A3": 13.1, "largest_move_of_the_host_A": 0.1, "guest_Bader_charge_e": -0.18}}], "at_the_boundary": [{"form": "in place of Si, 0.2 Å from the plane", "such_places_per_nm2": 3.68, "r²SCAN": {"site_without_the_guest": {"neighbours": "5 Si at a mean 2.51 Å and 4 W at a mean 2.65 Å", "Voronoi_volume_A3": 13.5}, "guest_to_neighbours_A": {"Si": [2.24, 2.3, 2.34, 2.47, 2.53], "W": [2.62, 2.64, 2.82, 2.98]}, "guest_Voronoi_volume_A3": 13.1, "largest_move_of_the_host_A": 0.24, "guest_Bader_charge_e": -0.39, "segregation_energy_eV": -0.94}}, {"form": "in place of Si, 0.7 Å from the plane", "such_places_per_nm2": 3.68, "r²SCAN": {"site_without_the_guest": {"neighbours": "6 Si at a mean 2.59 Å and 4 W at a mean 2.60 Å", "Voronoi_volume_A3": 13.3}, "guest_to_neighbours_A": {"Si": [2.26, 2.26, 2.36, 2.52, 2.78], "W": [2.62, 2.64, 2.71, 2.86]}, "guest_Voronoi_volume_A3": 13.1, "largest_move_of_the_host_A": 0.15, "guest_Bader_charge_e": -0.37, "segregation_energy_eV": -0.53}}, {"form": "in place of Si, 1.7 Å from the plane", "such_places_per_nm2": 3.68, "r²SCAN": {"site_without_the_guest": {"neighbours": "6 Si at a mean 2.62 Å and 4 W at a mean 2.60 Å", "Voronoi_volume_A3": 13.4}, "guest_to_neighbours_A": {"Si": [2.24, 2.45, 2.54, 2.55, 2.55, 2.59], "W": [2.61, 2.66, 2.74, 2.93]}, "guest_Voronoi_volume_A3": 13.0, "largest_move_of_the_host_A": 0.23, "guest_Bader_charge_e": -0.31, "segregation_energy_eV": -0.52}}, {"form": "in place of Si, 1.6 Å from the plane (the tightest site)", "such_places_per_nm2": 3.68, "r²SCAN": {"site_without_the_guest": {"neighbours": "4 Si at a mean 2.48 Å and 5 W at a mean 2.61 Å", "Voronoi_volume_A3": 13.1}, "guest_to_neighbours_A": {"Si": [2.24, 2.25, 2.49, 2.54], "W": [2.62, 2.65, 2.68, 2.74, 2.77]}, "guest_Voronoi_volume_A3": 12.9, "largest_move_of_the_host_A": 0.14, "guest_Bader_charge_e": -0.33, "segregation_energy_eV": -0.3}}, {"form": "in place of Si, 2.6 Å from the plane", "such_places_per_nm2": 3.68, "r²SCAN": {"site_without_the_guest": {"neighbours": "6 Si at a mean 2.69 Å and 5 W at a mean 2.61 Å", "Voronoi_volume_A3": 13.3}, "guest_to_neighbours_A": {"Si": [2.34, 2.45, 2.49, 2.51, 2.56], "W": [2.69, 2.7, 2.73, 2.73, 2.74]}, "guest_Voronoi_volume_A3": 13.0, "largest_move_of_the_host_A": 0.26, "guest_Bader_charge_e": -0.24, "segregation_energy_eV": -0.26}}, {"form": "in place of Si, 1.1 Å from the plane (the roomiest site)", "such_places_per_nm2": 3.68, "r²SCAN": {"site_without_the_guest": {"neighbours": "3 Si at a mean 2.56 Å and 5 W at a mean 2.61 Å", "Voronoi_volume_A3": 14.6}, "guest_to_neighbours_A": {"Si": [2.24, 2.5, 2.7, 2.71], "W": [2.57, 2.64, 2.69, 2.75, 2.79]}, "guest_Voronoi_volume_A3": 14.4, "largest_move_of_the_host_A": 0.27, "guest_Bader_charge_e": -0.29, "segregation_energy_eV": -0.21}}], "lowest_form": {"segregation_energy_eV": {"r²SCAN": -0.94, "PBEsol": -0.87, "RPBE": -0.75}, "agreement": "The methods agree on the sign. In r²SCAN, PBEsol and RPBE the boundary binds the guest. They span 0.19 eV, or 20% of the largest.", "second_code": "On the same structures and the relaxations' k-points, VASP's r²SCAN differs from our DFT code's by +0.016 eV, or 1.7% of the value."}, "cohesion": {"method": "The cell is parted at the weakest cut that was found for the clean boundary (others may be as weak) by 13 Å of vacuum, with a dipole correction, and relaxed. The change in the work of separation is the guest's energy on the faces less that in its lowest form at the boundary (Rice and Wang's measure), so a positive one strengthens it and a negative one embrittles it. This is ideal brittle parting, with no plasticity, and it matters only as far as the guest gathers there. r²SCAN relaxed 5 of the potential's forms on the faces.", "lab_check": "Too few measurements could be compared to pass or fail our changes to cohesion in conducting compounds. r²SCAN had the right sign for 0 of 2 guests that mechanical tests find to strengthen NiAl's boundaries, or for 2 of 2 with the guest left where the cut finds it. No other compound was checked.", "with_the_guest_in_its_lowest_form_on_or_just_under_either_face": {"form": "in place of Si, 1.4 Å beneath the outermost plane of a face that ends in Si, though open to the vacuum", "r²SCAN": {"site_without_the_guest": {"neighbours": "2 Si at a mean 2.50 Å and 4 W at a mean 2.60 Å"}, "guest_to_neighbours_A": {"Si": [2.46, 2.65, 3.06, 3.06], "W": [2.58, 2.66, 2.72, 2.72]}, "largest_move_of_the_host_A": 0.2, "guest_Bader_charge_e": -0.02, "change_in_work_function_eV": 0.01, "segregation_energy_eV": -0.17}, "change_in_work_of_separation_eV_per_guest": {"r²SCAN": 0.77, "PBEsol": 0.7, "RPBE": 0.61}, "at_this_coverage": {"r²SCAN": {"J_m2": 0.15, "percent_of_the_clean_work": 4.2}}, "agreement": "The methods agree on the sign. In r²SCAN, PBEsol and RPBE it raises the work of separation of the boundary. They span 0.16 eV, or 21% of the largest.", "on_another_form": "In PBEsol the change is that of another of r²SCAN's forms there, which lies lower in that method."}, "with_the_guest_left_where_that_cut_finds_it": {"form": "0.5 Å beneath the outermost plane of a face that ends in Si, though open to the vacuum, with one Si site left empty on the other face", "r²SCAN": {"site_without_the_guest": {"neighbours": "1 Si at a mean 2.32 Å and 3 W at a mean 2.58 Å"}, "guest_to_neighbours_A": {"Si": [2.52, 2.53, 2.55, 2.89, 3.01, 3.07], "W": [2.66, 2.73]}, "largest_move_of_the_host_A": 0.21, "guest_Bader_charge_e": 0.01, "change_in_work_function_eV": -0.05, "segregation_energy_eV": -0.05}, "change_in_work_of_separation_eV_per_guest": {"r²SCAN": 0.9, "PBEsol": 0.7, "RPBE": 0.66}, "at_this_coverage": {"r²SCAN": {"J_m2": 0.18, "percent_of_the_clean_work": 5.0}}, "agreement": "The methods agree on the sign. In r²SCAN, PBEsol and RPBE it raises the work of this parting, which isn't the easiest. They span 0.24 eV, or 27% of the largest."}}, "structure": {"about": "The lowest form at the boundary, relaxed in r²SCAN, in Å, from the guest outwards. The boundary is normal to z.", "cell": [[6.813, -5.988, 0.0], [6.813, 5.988, 0.0], [0.0, 0.0, 24.01]], "atoms": "Cu 0.00 0.00 0.00; Si -1.66 1.30 0.76; Si 1.26 -0.69 -1.79; Si -1.28 -1.73 -0.90; Si 0.75 -0.58 2.28; Si -1.52 -1.45 1.42; W 1.30 1.88 -1.28; W 1.02 -2.42 0.27; W 0.66 2.00 1.87; W -1.02 0.08 -2.79; Si 2.79 1.21 0.80; Si -0.98 2.60 -2.19; W -1.57 0.26 3.31; Si 3.05 -1.49 1.44; Si 3.29 -1.67 -0.92; Si -3.25 -0.72 -1.85; W -3.22 1.87 -1.29; W -1.32 3.76 0.28; Si 1.27 0.98 -3.72; Si 1.32 -3.35 -2.19; Si -0.96 -2.48 -3.29; Si 0.68 -3.16 2.80; Si -1.58 2.82 2.81; W -3.70 -2.26 0.35; Si -4.36 0.14 0.01; W -0.88 -4.14 -1.32; W 2.98 0.24 3.31; Si 0.69 1.11 4.27; W 3.53 0.11 -2.77; Si -3.79 -0.59 2.35; Si 1.01 4.31 -0.93; W -1.62 -4.00 1.85; W 1.30 -1.61 -4.23; Si 4.71 0.18 -0.01; W -3.90 1.96 1.86; Si -1.58 -2.32 3.83; Si 0.77 4.50 1.46; Si 3.54 2.62 -2.13; Si 0.55 -4.82 0.83; Si 2.96 2.82 2.82; Si 1.31 3.51 -3.27; Si -3.25 0.98 -3.73; W 0.68 -1.45 4.79; Si -0.98 1.81 -4.72; Si -0.97 -0.75 -5.21; Si 0.69 3.66 3.84; Si 2.95 -2.33 3.84; Si 3.57 -2.47 -3.29; W -3.24 -1.62 -4.23; Si 5.29 -0.58 2.33; Si -1.59 1.97 5.30; Si -3.85 1.10 4.30; Si -1.59 -0.60 5.77; W -0.98 4.37 -4.24; Si 5.84 -0.71 -1.86; Si 3.57 1.82 -4.72; W -5.54 0.10 -2.79; W -3.86 -1.46 4.81; Si -0.98 -5.01 -3.75; Si 3.57 -0.75 -5.20; Si 1.31 0.09 -6.22; Si 2.95 1.97 5.30; Si 1.30 -4.17 -4.73; W 1.30 2.66 -5.73; Si 2.95 -0.60 5.78; Si 0.68 -4.02 5.30; W -0.97 -3.33 -5.74; W -1.59 4.54 4.79; Si 0.67 0.24 6.79; Si 5.24 1.11 4.28; W 0.68 2.81 6.27; W -6.11 0.26 3.32; Si -3.24 0.09 -6.22; W -3.24 2.66 -5.73; W -1.60 -3.18 6.27; Si 1.31 -2.48 -6.70; W -0.96 0.94 -7.21; Si -5.51 -0.75 -5.20; Si -0.97 3.50 -6.70; W 2.95 -3.18 6.27; Si 0.67 -2.33 7.27; Si -3.87 0.24 6.80; Si -3.24 -2.49 -6.70; Si 0.68 5.39 5.78; Si -0.96 -1.63 -7.72; W -1.61 1.10 7.77; W 3.58 0.94 -7.20; Si -1.60 3.65 7.28; W 2.93 1.10 7.77; Si 1.32 1.80 -8.16; Si -1.59 -1.49 8.25; Si 5.85 0.09 -6.22; Si 5.21 0.24 6.80; Si -3.87 -2.33 7.28; Si 3.58 -1.63 -7.71; W 1.31 -0.78 -8.69; Si 2.95 -1.49 8.25; Si 1.31 4.35 -7.71; Si 0.64 1.97 8.71; Si -3.23 1.80 -8.16; W -5.50 0.94 -7.21; W 0.66 -4.88 7.77; Si -0.95 -4.18 -8.16; W 0.69 -0.61 9.23; W -3.23 -0.78 -8.70; Si 0.68 4.50 8.26; Si -0.94 2.64 -9.19; Si -0.99 0.06 -9.67; Si -1.63 -4.02 8.71; Si -3.90 1.97 8.72; Si 1.33 -3.34 -9.19; W -3.85 -0.61 9.24; Si 3.60 2.64 -9.19; Si -1.60 0.21 10.15; Si 3.55 0.06 -9.67; Si 0.62 -3.14 9.86; Si -1.65 2.85 9.86; W -0.89 -2.50 -10.15; W 5.85 -0.78 -8.70; Si 2.94 0.21 10.15; W 5.24 -0.61 9.23; Si 2.89 2.85 9.86; Si 1.26 0.96 -10.56; W 1.38 3.49 -10.15; W -1.70 -2.35 10.69; W 3.65 -2.50 -10.15; Si -3.28 0.96 -10.56; Si -5.53 0.06 -9.67; Si 1.00 1.22 11.09; W 0.57 3.63 10.69; W 2.84 -2.35 10.69; Si 1.46 -1.75 -11.18; Si -3.54 1.22 11.09; Si -3.09 -1.75 -11.18; Si -1.01 -5.03 -10.56; W -1.14 1.73 -11.67; Si -6.14 0.21 10.15; Si -0.43 -0.68 11.95; Si -0.82 4.24 -11.18; Si -1.27 -4.77 11.09; W 3.40 1.73 -11.67; W 1.13 -4.25 -11.67; Si 4.12 -0.68 11.95; Si -4.97 -0.68 11.95"}, "run_times": ["relaxations with the learned potential PET-MAD, which propose the guest's sites, 3 runs (81 to 144 atoms): 65 to 211 s each on 16 vCPUs (AMD EPYC, Intel Xeon).", "r²SCAN relaxation in our DFT code, 18 runs (81 to 144 atoms): 51 to 765 s each on 8 vCPUs (AMD EPYC, Intel Xeon).", "r²SCAN single point, with a search for lower electronic states, in our DFT code, 4 runs (81 atoms): 245 to 402 s each on 8 vCPUs (AMD EPYC, Intel Xeon).", "PBEsol stresses of the perfect crystal, for its lattice, in our DFT code (3 atoms): 22 s on 16 vCPUs (AMD EPYC).", "PBEsol single point, with a search for lower electronic states, in our DFT code, 4 runs (81 atoms): 102 to 140 s each on 8 vCPUs (AMD EPYC).", "RPBE stresses of the perfect crystal, for its lattice, in our DFT code (3 atoms): 25 s on 16 vCPUs (AMD EPYC).", "RPBE single point, with a search for lower electronic states, in our DFT code, 4 runs (81 atoms): 116 to 335 s each on 8 vCPUs (AMD EPYC, Intel Xeon, Intel Xeon Platinum 8259CL).", "r²SCAN single point, with a search for lower electronic states, in our DFT code, 10 runs (144 atoms): 377 to 2,507 s each on 16 vCPUs (AMD EPYC, Intel Xeon).", "PBEsol single point, with a search for lower electronic states, in our DFT code, 3 runs (144 atoms): 155 to 485 s each on 16 vCPUs (Intel Xeon).", "RPBE single point, with a search for lower electronic states, in our DFT code, 2 runs (144 atoms): 179 to 205 s each on 16 vCPUs (AMD EPYC, Intel Xeon).", "PBEsol single point, with a search for lower electronic states, in our DFT code, 4 runs (144 to 432 atoms): 24 to 39 s each on one H100.", "RPBE single point, with a search for lower electronic states, in our DFT code, 5 runs (144 to 432 atoms): 23 to 37 s each on one H100.", "r²SCAN relaxation in our DFT code (432 atoms): 16 s on one H100.", "r²SCAN single point, with a search for lower electronic states, in our DFT code, 2 runs (432 atoms): 49 to 64 s each on one H100."]}